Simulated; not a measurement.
{"fragment": "AlFI", "formula": "AlFI", "face": "NiAl(110)", "about": "Part of a network of reactions for the thermal atomic layer deposition of NiAl on itself. The slab was cut from the crystal at rev-vdW-DF2's lattice (a = 2.881 Å), and is 6.2 Å thick, with its lowest 50% of atoms held and Al and Ni outermost. In rev-vdW-DF2 it had the lowest surface energy of 8 endings of 5 low-index faces that aren't polar, each in its smallest cell, at chemical potentials midway between those of the film's equilibria with its two neighbouring solids. In rev-vdW-DF2's tests of this slab with Cl, CO and an adatom, a finer k-mesh than the energies' moved an energy of adsorption by up to 0.02 eV (1.2%), a wider cell (where the site was the same) by 0.01 eV (1.1%), and more held layers by 0.04 eV (2.9%), where the percentages are of those energies' mean size.", "method": "Plane-wave PAW DFT. rev-vdW-DF2 made the structures and vibrations, from starts that learned potentials proposed, and r²SCAN+rVV10, optB88-vdW and RPBE are single points on those structures. optB88-vdW is close kin to rev-vdW-DF2, so their agreement shows little, and RPBE has no dispersion, so it binds large fragments too weakly. A star marks what is adsorbed. Each fragment is alone in its cell on a clean face, where a film that grows is crowded and rough. Energies are electronic, with no zero-point energy unless they say so. The slab is Al32Ni32, with its lowest 32 atoms held, in a cell of 0.94 nm² by 22.5 Å, with a dipole correction. Its k-mesh is 2×2 shifted for structures and 3×3 for energies, which are extrapolated from a Gaussian smearing of 0.2 eV. Each energy had a search for lower electronic states. rev-vdW-DF2's also tested for a magnet, and the other methods have spin only where it found one. Free molecules and solids were relaxed in rev-vdW-DF2 too, in cells and meshes of their own, and each method has one cutoff for them and the slab. Atoms count as bonded within 1.22 times the sum of their covalent radii plus 0.1 Å, and hollows of different stacking aren't told apart. Wavenumbers are with the slab held still, so by the reduced mass the stretch of a bond to one of its atoms is too low, by up to about half where that atom is much the lighter.", "search": "The learned potential PET-MAD relaxed 112 starts, which were made by docking it at random sites. It then tried 64 changes to the lowest. Another learned potential relaxed 144 more starts. DFT relaxed 5 of the proposed structures.", "known_errors": ["Against 9 binding energies of H, O and small molecules on Ru, Rh and Ir, derived from measurements, the mean absolute error was 0.33 eV (29% of the mean size) in rev-vdW-DF2, 0.49 (43%) in r²SCAN+rVV10, 0.33 (29%) in optB88-vdW and 0.29 (25%) in RPBE. In rev-vdW-DF2, all of them were too strong. RPBE's error is mostly that of NH₃ and two alkanes, which it binds too weakly or not at all. In rev-vdW-DF2, 7 differences between them of over 0.2 eV (0.61 on average) were 25% off, and 100% had the right sign. So rev-vdW-DF2 missed our pass mark (0.2 eV and 25%, with differences under 50% off and 85% right in sign). Trends between faces are barely tested. No measured case had a halogen, a precursor or a large ligand, or was on Mo or a compound.", "In all 26 whole reactions that were checked against tabulated enthalpies (of metal halides, carbonyls and RuO₄), all four methods put the way from the gaseous precursor to the film too far uphill, by a mean 1.6 to 1.9 eV a molecule (47% to 57% of the mean size). Their spread doesn't show this error, and how it's shared among the steps is unknown.", "A random 75 early fragments were searched again, about three times as hard and from another seed. In rev-vdW-DF2 that found a state over 0.1 eV lower (3% of a mean formation energy) in 6 of them, by at most 0.8 eV. The larger ones among them had had about 50 to 65 starts on PET-MAD, where later ones have 112."], "first_starts_that_became_something_else_on_PET-MAD": {"AlF* + I*": 47}, "formation_energy_eV": {"reaction": "Al(solid) + HF(g) + HI(g) → AlFI* + H2(g)", "rev-vdW-DF2": -3.67, "r²SCAN+rVV10": -3.94, "optB88-vdW": -3.9, "RPBE": -3.04, "range": "0.90 eV, 25% of their mean size (0.27 eV without RPBE)", "signs": "agree"}, "in_rev-vdW-DF2": {"bonded": "Al to 2 Al and 2 Ni; F to 1 Al", "bonds_to_the_slab_Å": {"Al1–Ni(s)": [2.42, 2.42], "Al1–Al(s)": [2.73, 2.87], "F2–Al(s)": [1.96]}, "own_bonds_Å": {"Al1–F2": 1.8, "Al1–I3": 2.49}, "bader_charge_e": 0.16, "bader_charges_e": {"Al1": 1.81, "F2": -0.96, "I3": -0.69}, "work_function_eV": {"clean": 4.89, "with_it": 5.16}, "d_band_centre_of_the_bonded_atoms_when_clean_eV": -1.53, "largest_move_of_a_slab_atom_Å": 0.19, "wavenumbers_cm-1": "19 24 90 113 141 180 261 416 536", "poses_and_their_eV_above_it_on_the_structures_mesh": [["Al to 2 Al and 2 Ni; F to 1 Al", 0.0], ["Al to 2 Al and 2 Ni; I to 1 Al", 0.07], ["Al to 2 Al and 2 Ni; I to 2 Al and 2 Ni", 0.14]], "structure_Å": "Al1 0.00 0.00 1.83; F2 1.46 -1.03 2.05; I3 -0.98 0.70 4.01; Al(s) -1.77 1.25 -0.05; Al(s) 1.74 -1.23 0.13; Ni(s) 0.74 1.17 -0.16; Ni(s) -0.86 -1.09 -0.16"}, "run_times": ["a search for a fragment's poses with the learned potential PET-MAD (67 atoms): 398 s on 16 vCPUs (AMD EPYC).", "relaxations with a learned potential, and not DFT (67 atoms): 16 s on one shared H100.", "rev-vdW-DF2 relaxation of a slab, 6 runs (64 to 67 atoms): 23 to 141 s each on 16 vCPUs (AMD EPYC).", "rev-vdW-DF2 single point on a slab, with a search for lower electronic states, 4 runs (64 to 67 atoms): 11 to 247 s each on 16 vCPUs (AMD EPYC, Intel Xeon).", "r²SCAN+rVV10 single point on a slab, with a search for lower electronic states, 2 runs (64 to 67 atoms): 71 to 97 s each on 16 vCPUs (AMD EPYC).", "optB88-vdW single point on a slab, with a search for lower electronic states, 2 runs (64 to 67 atoms): 18 to 40 s each on 16 vCPUs (AMD EPYC).", "RPBE single point on a slab, with a search for lower electronic states, 2 runs (64 to 67 atoms): 17 to 29 s each on 16 vCPUs (AMD EPYC).", "rev-vdW-DF2 force constants of an adsorbate by finite differences in the DFT code (67 atoms): 232 s on 16 vCPUs (AMD EPYC)."]}